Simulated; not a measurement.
{"material": "amorphous SiO₂/largely crystalline HfO₂ with an oxide layer of 75% Be and 25% Y", "family": "dipole layers between amorphous silica and largely crystalline hafnia", "design": {"dopant": "Be", "codopant": "Y", "share": 25}, "added_cations_1e14_per_cm2": {"Be": 5.44, "Y": 1.81}, "method": "Learned potentials made this structure. NEP89 quenched the two films, and PET-MAD relaxed them, and then, with every mass set to 25 u, melted the middle of the stack at 5000 K, held it at 3200 K for 4.5 ps, cooled it to 1400 K in 9 ps and then to 100 K, and relaxed it. r²SCAN at 500 eV (PAW, Γ point, dipole correction) then relaxed it for up to 12 steps, towards 0.12 eV/Å. Atoms tagged 0 stayed where the potentials put them, and those tagged 2 moved as one body. The undoped stacks' and crystalline oxides' values were calculated beforehand in the DFT code, with the same PAW files. A threshold shift is the vacuum step of a blank, which is the same stack with a layer of HfO₂, less this stack's.", "check_against_measurements": "This method missed its check: for six elements, differences between mean shifts were 0.32 V off, where 0.25 was allowed and predicting no change gives 0.44. That supports a large change's direction, and not its size. The other quantities are unchecked. No measured shift was compared for Be. Measured with Y alone, in other stacks: −0.14 V for 0.1 nm of its oxide, and −0.22 V for 0.7 nm (Zheng et al., IEEE Transactions on Electron Devices, 2022).", "limits": "There is no silicon channel, gate metal or fixed charge, and the layer was put at the interface by hand. The potentials have no explicit long-range electrostatics. PET-MAD's energies favour large dipoles more than r²SCAN's do, so it probably exaggerates differences between layers. The slab's free faces can set its gap. The melt's height is fixed by an assumed volume for each oxide, which the added thickness mostly repeats.", "note": "This is one small glass. Its step scatters from glass to glass by 0.6 to 1.2 V, depending on the layer, so only the mean of many is a prediction. A state's shares are as the DFT code divides it among the atoms, and another division would give other shares.", "zero_of_the_shifts": "The blank only adds HfO₂ to HfO₂, which should shift nothing, yet its vacuum step lies 0.26 ± 0.05 V from that of the stack with no layer, for an unknown cause. So the zero of these shifts is unsure by about that much, and those from the blank were mostly more negative than the measured ones. This layer's mean shift is negative from the blank and positive from the stack with no layer, so the calculation doesn't show which way it moves a threshold.", "threshold_shift_of_all_cells_V": {"mean": -0.084, "standard_error": 0.073, "cells": 128, "mean_from_the_stack_with_no_layer": 0.18}, "r2SCAN": {"vacuum_step_hafnia_less_silica_eV": -1.964, "slab_gap_eV": 3.936, "highest_filled_state_shares": {"O": 0.96, "Si": 0.03, "Hf": 0.0, "Y": 0.0, "Be": 0.0}, "lowest_empty_state_shares": {"O": 0.47, "Si": 0.0, "Hf": 0.53, "Y": 0.0, "Be": 0.0}, "threshold_shift_V": 0.471, "largest_force_left_eV_per_angstrom": 0.049, "dopants": {"Be": {"effective_coordination_number": 3.16, "oxygen_bond_angstrom": 1.583, "share_of_its_oxygens_on_Si": 0.29, "share_of_its_oxygens_on_Hf": 0.82}, "Y": {"effective_coordination_number": 4.5, "oxygen_bond_angstrom": 2.268, "share_of_its_oxygens_on_Si": 0.5, "share_of_its_oxygens_on_Hf": 0.6}}, "Si_O_Si_bridges": 43, "oxygens_on_one_Si": 10, "O_O_bonds": 0}, "HSE06_on_that_structure": {"vacuum_step_hafnia_less_silica_eV": -2.132, "slab_gap_eV": 4.975}, "structure_from_the_learned_potentials": {"cell_angstrom": [10.5, 10.5, 28.0], "elements": "O Si Si O O Si Si O O Si O O Si O O O O O Si O O O O O O O O O Si O O Si O O O Si Si O O O Si O O O Si O O Si O O Si Si Si O Si O O O O Si O O Si Si Si O Si Si O O O O Hf Hf O Hf Hf O O O Hf Hf O O O O O O O O O O Hf O O O Hf Hf Hf O O O O O O Hf O Hf O O O O O O O O O Hf Hf Hf O O O Hf O O O Hf O O Hf Hf Hf O O Hf O O Hf O O Hf O Hf Y Be O Y O Be Be O O O O Be O Be O O Be", "tags": "10001011111010010011000010101010111011110000100001011100011010100010011012111211221212221212222112122111222112121122222121111112121121222211112211111111111111111", "positions_angstrom": [[9.911, 10.412, 10.078], [2.773, 7.508, 6.121], [5.548, 6.995, 6.925], [3.584, 1.217, 7.866], [2.244, 1.314, 10.289], [3.217, 6.475, 8.631], [9.613, 5.487, 10.652], [5.224, 9.435, 16.459], [3.703, 9.85, 9.657], [4.188, 8.116, 12.92], [8.485, 2.444, 9.165], [2.497, 7.604, 7.72], [1.995, 2.094, 11.685], [8.548, 8.969, 5.963], [0.393, 4.509, 6.7], [1.203, 8.722, 9.92], [6.854, 7.806, 7.437], [10.115, 5.268, 9.063], [3.594, 0.979, 9.445], [3.123, 8.851, 11.954], [9.142, 8.653, 8.533], [6.147, 5.694, 6.163], [2.276, 0.732, 5.734], [8.913, 0.657, 7.5], [0.47, 5.929, 11.468], [10.33, 0.14, 5.356], [0.668, 1.583, 12.48], [8.212, 4.478, 7.407], [0.213, 1.558, 14.027], [4.796, 1.503, 5.584], [9.252, 3.977, 11.23], [2.027, 4.667, 6.653], [3.129, 7.123, 10.096], [8.195, 9.356, 12.005], [4.712, 2.099, 9.891], [0.05, 9.358, 8.954], [5.418, 3.546, 9.629], [3.238, 2.008, 12.686], [5.138, 7.013, 12.021], [0.137, 0.119, 14.644], [6.69, 4.342, 6.864], [7.545, 0.778, 5.24], [4.416, 7.71, 5.969], [2.776, 3.269, 6.244], [8.508, 10.496, 10.941], [5.593, 3.934, 8.006], [2.401, 5.958, 5.685], [9.656, 5.201, 7.515], [9.346, 6.672, 6.904], [8.377, 1.514, 11.611], [8.824, 0.057, 5.968], [4.566, 5.454, 11.797], [1.578, 4.976, 12.127], [8.425, 6.439, 11.149], [1.202, 10.078, 6.061], [2.55, 5.073, 8.142], [4.798, 6.534, 8.285], [1.164, 4.638, 13.682], [4.586, 4.776, 10.321], [6.364, 1.635, 5.997], [6.745, 3.516, 10.56], [6.475, 1.238, 7.579], [8.221, 2.855, 10.716], [3.366, 1.736, 6.35], [7.773, 1.135, 8.562], [0.888, 9.844, 7.651], [2.756, 8.702, 10.368], [8.456, 7.984, 7.229], [6.737, 3.186, 5.752], [3.038, 5.608, 12.275], [7.366, 0.104, 9.734], [1.851, 8.677, 5.468], [5.287, 2.34, 18.875], [4.619, 2.201, 22.334], [6.222, 6.524, 14.624], [8.171, 4.049, 18.361], [1.032, 9.013, 18.543], [2.868, 1.053, 22.759], [2.817, 9.689, 19.112], [3.707, 0.863, 15.209], [2.866, 10.119, 21.231], [6.371, 10.117, 21.229], [4.275, 3.46, 17.69], [4.619, 3.454, 20.753], [3.652, 7.589, 17.509], [6.371, 8.744, 22.699], [9.869, 8.743, 22.711], [8.13, 8.706, 20.748], [4.621, 5.636, 16.282], [2.867, 6.305, 22.76], [6.301, 10.254, 19.1], [4.619, 0.73, 20.944], [9.866, 4.864, 21.235], [8.118, 5.982, 20.94], [6.37, 1.052, 22.758], [4.156, 0.971, 17.98], [9.653, 7.269, 16.509], [4.618, 7.452, 22.331], [4.603, 5.712, 18.242], [1.111, 8.706, 20.748], [8.121, 3.456, 20.751], [9.941, 10.087, 19.135], [9.052, 6.749, 14.681], [7.115, 2.215, 17.961], [1.118, 0.733, 20.942], [2.865, 4.865, 21.238], [4.617, 5.979, 20.945], [1.038, 5.192, 18.271], [6.238, 4.546, 19.062], [6.37, 3.494, 22.706], [1.252, 2.498, 14.967], [8.121, 0.733, 20.939], [0.319, 5.595, 16.4], [8.15, 5.885, 17.505], [1.118, 3.455, 20.755], [2.864, 8.745, 22.699], [6.368, 6.304, 22.758], [8.121, 2.2, 22.333], [6.368, 4.866, 21.235], [5.565, 4.619, 14.803], [4.62, 8.704, 20.748], [5.913, 7.302, 18.513], [6.282, 1.124, 15.202], [8.157, 10.163, 18.293], [1.059, 0.967, 17.103], [8.871, 0.404, 16.646], [0.403, 7.154, 18.417], [8.12, 7.452, 22.331], [7.321, 3.911, 15.384], [9.864, 3.492, 22.709], [7.896, 1.946, 15.749], [2.925, 2.019, 16.713], [1.115, 7.453, 22.332], [2.86, 5.32, 19.111], [9.865, 6.3, 22.76], [9.869, 10.114, 21.233], [9.868, 1.049, 22.76], [1.116, 5.98, 20.944], [4.63, 9.148, 18.401], [1.532, 3.377, 17.508], [9.422, 3.113, 16.956], [4.778, 7.641, 15.551], [2.868, 3.494, 22.71], [1.118, 2.199, 22.337], [9.671, 4.579, 14.833], [5.113, 0.174, 15.434], [9.276, 2.367, 14.259], [7.517, 7.525, 12.806], [8.147, 8.347, 17.559], [0.358, 2.405, 17.179], [7.344, 7.11, 18.048], [3.395, 7.438, 14.194], [3.613, 3.394, 14.929], [0.288, 8.952, 16.64], [9.886, 4.607, 19.173], [2.12, 3.681, 14.465], [5.384, 4.55, 12.856], [0.121, 10.464, 16.154], [5.335, 8.911, 13.759], [1.708, 3.633, 11.252], [3.661, 1.945, 14.101]]}, "structure_after_r2SCAN": {"cell_angstrom": [10.5, 10.5, 28.0], "elements": "O Si Si O O Si Si O O Si O O Si O O O O O Si O O O O O O O O O Si O O Si O O O Si Si O O O Si O O O Si O O Si O O Si Si Si O Si O O O O Si O O Si Si Si O Si Si O O O O Hf Hf O Hf Hf O O O Hf Hf O O O O O O O O O O Hf O O O Hf Hf Hf O O O O O O Hf O Hf O O O O O O O O O Hf Hf Hf O O O Hf O O O Hf O O Hf Hf Hf O O Hf O O Hf O O Hf O Hf Y Be O Y O Be Be O O O O Be O Be O O Be", "tags": "10001011111010010011000010101010111011110000100001011100011010100010011012111211221212221212222112122111222112121122222121111112121121222211112211111111111111111", "positions_angstrom": [[9.911, 10.408, 10.078], [2.773, 7.508, 6.121], [5.548, 6.995, 6.925], [3.584, 1.217, 7.866], [2.235, 1.27, 10.168], [3.217, 6.475, 8.631], [9.646, 5.46, 10.642], [5.282, 9.265, 16.303], [3.755, 9.827, 9.643], [4.149, 8.17, 12.898], [8.499, 2.437, 9.166], [2.497, 7.604, 7.72], [2.022, 2.068, 11.546], [8.548, 8.969, 5.963], [0.393, 4.509, 6.7], [1.208, 8.724, 9.91], [6.854, 7.806, 7.437], [10.115, 5.268, 9.063], [3.636, 0.955, 9.421], [3.087, 8.895, 11.934], [9.142, 8.653, 8.533], [6.147, 5.694, 6.163], [2.276, 0.732, 5.734], [8.913, 0.657, 7.5], [0.507, 5.89, 11.453], [10.33, 0.14, 5.356], [0.713, 1.518, 12.322], [8.212, 4.478, 7.407], [0.328, 1.41, 13.878], [4.796, 1.503, 5.584], [9.26, 3.965, 11.245], [2.027, 4.667, 6.653], [3.127, 7.124, 10.099], [8.198, 9.344, 11.996], [4.722, 2.098, 9.89], [0.05, 9.358, 8.954], [5.426, 3.548, 9.621], [3.284, 1.981, 12.521], [5.122, 7.081, 12.014], [0.251, -0.046, 14.455], [6.69, 4.342, 6.864], [7.545, 0.778, 5.24], [4.416, 7.71, 5.969], [2.776, 3.269, 6.244], [8.505, 10.488, 10.931], [5.593, 3.934, 8.006], [2.401, 5.958, 5.685], [9.656, 5.201, 7.515], [9.346, 6.672, 6.904], [8.363, 1.504, 11.604], [8.824, 0.057, 5.968], [4.6, 5.507, 11.753], [1.628, 4.914, 12.053], [8.466, 6.428, 11.122], [1.202, 10.078, 6.061], [2.55, 5.073, 8.142], [4.798, 6.534, 8.285], [1.232, 4.474, 13.582], [4.617, 4.811, 10.289], [6.364, 1.635, 5.997], [6.756, 3.513, 10.55], [6.475, 1.238, 7.579], [8.225, 2.846, 10.71], [3.366, 1.736, 6.35], [7.773, 1.135, 8.562], [0.888, 9.844, 7.651], [2.762, 8.709, 10.343], [8.456, 7.984, 7.229], [6.737, 3.186, 5.752], [3.076, 5.56, 12.247], [7.364, 0.1, 9.729], [1.851, 8.677, 5.468], [5.45, 2.127, 18.68], [4.764, 1.991, 22.142], [6.234, 6.477, 14.594], [8.323, 3.881, 18.11], [1.205, 8.804, 18.35], [3.013, 0.843, 22.566], [2.941, 9.574, 18.952], [3.906, 0.746, 14.97], [3.011, 9.909, 21.038], [6.516, 9.907, 21.036], [4.465, 3.259, 17.492], [4.764, 3.244, 20.56], [3.65, 7.46, 17.433], [6.516, 8.534, 22.506], [10.014, 8.534, 22.518], [8.275, 8.496, 20.555], [4.583, 5.474, 16.157], [3.012, 6.096, 22.567], [6.448, 10.074, 18.919], [4.764, 0.52, 20.751], [10.011, 4.654, 21.042], [8.263, 5.772, 20.747], [6.515, 0.842, 22.565], [4.301, 0.784, 17.806], [9.8, 7.127, 16.328], [4.763, 7.242, 22.138], [4.731, 5.485, 18.105], [1.256, 8.496, 20.555], [8.266, 3.246, 20.558], [10.093, 9.862, 18.941], [9.118, 6.619, 14.517], [7.275, 1.996, 17.756], [1.263, 0.523, 20.749], [3.01, 4.655, 21.045], [4.762, 5.769, 20.752], [1.167, 5.0, 18.058], [6.391, 4.353, 18.87], [6.515, 3.284, 22.513], [1.418, 2.299, 14.798], [8.266, 0.523, 20.746], [0.426, 5.433, 16.2], [8.28, 5.725, 17.295], [1.262, 3.245, 20.562], [3.009, 8.535, 22.506], [6.513, 6.094, 22.565], [8.266, 1.99, 22.14], [6.513, 4.656, 21.042], [5.626, 4.529, 14.702], [4.765, 8.494, 20.555], [6.009, 7.119, 18.203], [6.509, 0.751, 14.925], [8.313, 10.011, 18.104], [1.212, 0.804, 16.907], [9.051, 0.257, 16.475], [0.527, 6.963, 18.22], [8.265, 7.242, 22.138], [7.348, 3.72, 15.284], [10.009, 3.282, 22.516], [7.974, 1.731, 15.549], [3.083, 1.809, 16.504], [1.26, 7.243, 22.139], [2.984, 5.095, 18.934], [10.01, 6.09, 22.567], [10.014, 9.904, 21.04], [10.013, 0.839, 22.567], [1.261, 5.77, 20.751], [4.745, 9.026, 18.227], [1.704, 3.228, 17.261], [9.583, 2.963, 16.744], [4.722, 7.485, 15.526], [3.013, 3.285, 22.518], [1.263, 1.989, 22.144], [9.725, 4.429, 14.678], [5.26, -0.203, 14.938], [9.404, 2.227, 14.137], [7.626, 7.478, 12.788], [8.272, 8.204, 17.341], [0.527, 2.256, 16.921], [7.45, 6.959, 17.762], [3.376, 7.412, 14.125], [3.744, 3.284, 14.746], [0.45, 8.788, 16.447], [10.018, 4.419, 18.97], [2.228, 3.526, 14.319], [5.486, 4.604, 12.763], [0.245, 10.304, 15.974], [5.236, 9.034, 13.758], [1.744, 3.612, 11.116], [3.787, 1.855, 13.905]]}, "run_times": ["melt and quench of 2 cells with the learned potential PET-MAD, 64 runs (161 atoms): 2,073 to 7,025 s each on 4 vCPUs (AMD EPYC, Intel Xeon).", "r²SCAN relaxation, 128 runs (161 atoms): 112 to 794 s each on 16 vCPUs (AMD EPYC, Intel Xeon).", "HSE06 single point, 4 runs (161 atoms): 350 to 705 s each on 16 vCPUs (AMD EPYC, Intel Xeon)."]}